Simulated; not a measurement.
{"formula": "TiCoRhSn", "space_group": "F-43m", "property": "relaxed structure and formation energy", "method": {"name": "r²SCAN", "program": "dft", "known_error": "On magnetic metals in our tests, it missed measured formation enthalpies by 0.08 eV per atom and volumes by 2% on average. Its competing phases and elements may have used any of our builds. Put on one zero, their energies agreed within 0.13 meV per atom in nine of ten, but about one magnetic run in fifty ended in another state."}, "notes": ["A learned potential took the relaxation's first steps, and DFT finished it. No distortion of lower symmetry was looked for, except any that an order of spins or orbitals brings, so the crystal may be unstable against one.", "The values with spin–orbit coupling rest on a further run, with no atom moved and the spins started along c. All the others leave it out.", "The hull is built from a list of measured and predicted phases of these elements, in the same method. Most of those were relaxed by a learned potential and then loosely by DFT, which in a few left the potential's cell as it was.", "In our tests the cohesive energies of 22 transition metals missed by 0.4 eV per atom on average, and a compound carries its elements' errors in proportion.", "The states at the Fermi level are averaged over about 0.1 eV.", "Our list of phases has no other structure of this formula, so none was compared.", "r²SCAN puts the magnetic metals Cr, Fe and Co too low in energy beside many of their compounds, so one that has been made can seem unstable, most of all where that element is among its competing phases. In our tests, the formation energies of CoSb, Co₂P, Zr₂Co, HfCo₂, FeGe, FeSi and Cr₃Si lay about 0.1 to 0.2 eV per atom above measured ones, but those of Pt's alloys with Cr or Fe (CrPt₃, FePt, FePt₃ and Fe₃Pt) lay about as far below. r²SCAN puts grey tin, the reference for Sn, about 0.1 eV per atom too far below white tin, the metal (against the real difference in Mehl et al., arXiv:2010.07168). So a metal's formation energy can be about 0.1 eV too high for each Sn atom, as our fit to measured intermetallics also finds, with a wide scatter. That changes its energy above the hull only where elemental Sn is a competing phase.", "r²SCAN can give a metal moments that are too large, or that the real one lacks, and can choose the wrong order."], "values": {"formation_energy_eV_per_atom": -0.575, "energy_above_hull_meV_per_atom": 4, "cohesive_energy_eV_per_atom": 5.1, "band_gap_eV": 0.0, "states_at_fermi_level_per_eV_per_atom": 0.18, "unenhanced_sommerfeld_coefficient_mJ_per_K2_per_mol_of_atoms": 0.42, "density_g_per_cm3": 9.08, "volume_Å3_per_atom": 15.01, "magnetic_order": "ferromagnetic", "kind_of_order_is_decided_in_this_method": true, "net_moment_μB_per_formula_unit": 2.0, "formation_energy_with_spin_orbit_eV_per_atom": -0.572, "band_gap_with_spin_orbit_eV": 0.0, "states_at_fermi_level_with_spin_orbit_per_eV_per_atom": 0.18, "dimensions_of_bonding": 3, "is_polar": false, "nearest_neighbours_Å": {"Co–Sn": 2.69, "Ti–Rh": 2.69}, "neighbours": {"Ti": "4 Rh at 2.69 Å, 4 Co at 2.69 Å and 6 Sn at 3.11 Å", "Co": "4 Sn at 2.69 Å, 4 Ti at 2.69 Å and 6 Rh at 3.11 Å", "Rh": "4 Ti at 2.69 Å, 4 Sn at 2.69 Å and 6 Co at 3.11 Å", "Sn": "4 Co at 2.69 Å, 4 Rh at 2.69 Å and 6 Ti at 3.11 Å"}, "lowest_mixture_of_other_formulas": [{"formula": "Co2TiSn", "space_group": "Fm-3m", "share_of_atoms": 0.5, "formation_energy_eV_per_atom": -0.373, "structure_is_from": "the Materials Project"}, {"formula": "Rh2TiSn", "space_group": "I4/mmm", "share_of_atoms": 0.5, "formation_energy_eV_per_atom": -0.783, "structure_is_from": "OQMD"}], "energy_above_that_mixture_meV_per_atom": 4}, "structure": {"cell": {"a": 6.216}, "sites": [["Ti", "4a", 0, 0, 0], ["Co", "4c", 0.25, 0.25, 0.25], ["Rh", "4d", 0.75, 0.75, 0.75], ["Sn", "4b", 0.5, 0.5, 0.5]], "relaxed_in": "r²SCAN", "before_relaxation": {"source": "a calculated one from the Open Quantum Materials Database", "space_group": "F-43m", "cell": {"a": 6.24}, "sites": [["Ti", "4a", 0, 0, 0], ["Co", "4c", 0.25, 0.25, 0.25], ["Rh", "4d", 0.75, 0.75, 0.75], ["Sn", "4b", 0.5, 0.5, 0.5]]}}, "notes_on_the_results": {"notes": ["The formation energy is relative to ω-Ti (lower in r²SCAN than its usual form), ferromagnetic fcc Co (lower in r²SCAN than its usual form), fcc Rh and grey Sn.", "It has no gap, as the valence and conduction bands overlap, by at least 0.24 eV.", "With spin–orbit coupling it has no gap, as the valence and conduction bands, of both spins together, overlap by at least 0.24 eV. Without it there is none, as they overlap by at least 0.24 eV. The two overlaps come from different k-points, so a change in them needn't all be the coupling's."]}, "run_times": {"relaxation_and_ground_state": ["The learned potential PET-OMat, first guess at the structure, which DFT may not use (4 atoms): 12 s on 4 vCPUs (AMD EPYC).", "r²SCAN single point, 8 runs: from 4 s (4 atoms, 8×8×8 k-mesh, light settings) to 24 s (16 atoms, 128 k-points, spin-polarised, light settings) on 4 vCPUs (AMD EPYC), summing to 82 s.", "r²SCAN single point, 2 runs (spin-polarised): 37 s (8 atoms, 2,048 k-points) and 85 s (16 atoms, 1,024 k-points) on 16 vCPUs (Intel Xeon).", "r²SCAN relaxation (4 atoms, 9×9×9 k-mesh, spin-polarised, 3 steps): 8 s on 4 vCPUs (AMD EPYC).", "r²SCAN relaxation, 4 runs (spin-polarised, 4 steps): from 5 s (4 atoms, 15×15×15 k-mesh) to 3.7 min (16 atoms, 1,024 k-points) on 16 vCPUs, summing to 5.2 min.", "r²SCAN single point with band energies, 4 runs (4 atoms, 16×16×16 k-mesh, spin-polarised): from 14 s (bands at 16 k-points) to 18 s (bands at 132 k-points) on 4 vCPUs (AMD EPYC), summing to 61 s.", "r²SCAN single point with band energies (4 atoms, 16×16×16 k-mesh, bands at 378 k-points, spin-polarised): 23 s on 16 vCPUs (Intel Xeon).", "r²SCAN single point with density of states (4 atoms, 13×13×13 k-mesh, spin-polarised): 13 s on 4 vCPUs (AMD EPYC).", "r²SCAN+SOC single point with density of states (4 atoms, 13×13×13 k-mesh): 39 s on 16 vCPUs (Intel Xeon).", "r²SCAN+SOC single point with band energies (4 atoms, 13×13×13 k-mesh, bands at 15 k-points): 54 s on 4 vCPUs (AMD EPYC).", "Together these used 2.5 vCPU-hours."]}}